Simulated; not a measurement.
{"formula": "YICl2", "space_group": "C2/m", "property": "spin–orbit splittings at the band edges", "method": {"name": "r²SCAN with spin–orbit coupling", "program": "dft", "known_error": "In our tests on 11 semiconductors with no atom heavier than tellurium, r²SCAN's split-off energies were typically 5% under the measured ones (in Carrier and Wei, arXiv:cond-mat/0403409), while its gaps are usually too narrow, and its spin splittings have had only one test against measurement (Sakano et al., arXiv:1205.3005)."}, "notes": ["The bands, and so the gap, were made self-consistent with spin–orbit coupling, with no atom moved.", "The crystal has an inversion, which with time reversal keeps every level twofold, so no band's spins are split.", "Coordinates of k are in the reciprocal axes of the conventional cell.", "The remaining notes are on the crystal's structure and ground state.", "The gap of a halide in r²SCAN+rVV10 is typically 25 to 35% too narrow, by our tests.", "With spin–orbit coupling a gap in r²SCAN+rVV10 is usually too narrow, so it needn't be nearer the real one than the gap without."], "structure": {"cell": {"a": 6.738, "b": 12.883, "c": 6.453, "beta": 101.52}, "sites": [["Y", "4g", 0, 0.1686, 0], ["I", "4i", 0.2237, 0, 0.2785], ["Cl", "8j", 0.2767, 0.1888, 0.7659]], "relaxed_in": "r²SCAN+rVV10", "starting_structure": "a calculated one from the Open Quantum Materials Database"}, "values": {"r²SCAN_gap_without_the_coupling_eV": 3.74, "r²SCAN_gap_with_the_coupling_eV": 3.55, "valence_top_at": "Γ", "conduction_bottom_at": "zone-boundary point k = (0, 1, 0)", "valence_spin_splitting_meV": 0, "valence_spin_splitting_coefficient_α_eV_Å": 0, "conduction_spin_splitting_meV": 0, "conduction_spin_splitting_coefficient_α_eV_Å": 0}, "ground_state": {"method": "r²SCAN+rVV10", "program": "dft", "energy_above_hull_meV_per_atom": 22, "magnetic_order": "none"}, "notes_on_the_results": {"notes": ["Without the coupling, neither edge is a threefold level that lies clear of the other bands, so no split-off energy is given."]}, "run_times": {"this_property": ["r²SCAN single point, 2 runs (8 atoms): 8 s (36 k-points) and 17 s (160 k-points) on 4 vCPUs (Intel Xeon).", "r²SCAN single point with band energies, 2 runs (8 atoms, 36 k-points): 14 s (bands at 30 k-points) and 18 s (bands at 65 k-points) on 4 vCPUs (Intel Xeon).", "r²SCAN+SOC single point with band energies (8 atoms, 36 k-points, with a search for the band edges over many further k-points): 9 s on 16 vCPUs (Intel Xeon).", "Together these used 6.2 vCPU-minutes."]}}